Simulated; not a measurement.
{"formula": "ZrFe4B", "space_group": "P6/mmm", "property": "electric field gradients and quadrupole couplings", "method": {"name": "r²SCAN", "program": "dft", "known_error": "In our tests on 74 crystals, none a known magnet or with a U, 83 quadrupole couplings lay typically 10% from the measured ones, but small ones can be far off, and in four salts with nearly degenerate d orbitals Fe's Mössbauer splittings were mostly 1.6 to 3 times too large."}, "notes": ["The gradients are for atoms at rest. Vzz is the tensor's principal value of largest size. A coupling is the size of eQVzz/h, for the isotope's tabulated quadrupole moment Q (Stone, IAEA, INDC(NDS)-0833, 2021). A site's number counts its element's sites in the structure's order.", "The gradients are those of the magnetic state, whose order, uneven filling of the orbitals or slight distortion can give a site a gradient or an asymmetry that the structure's symmetry forbids. Where it makes a site's atoms differ, the largest is given. An NQR line leaves out the hyperfine field of that order, which would split it.", "The remaining notes are on the crystal's structure and ground state.", "r²SCAN puts the magnetic metals Cr, Fe and Co too low in energy beside many of their compounds, so one that has been made can seem unstable, most of all where that element is among its competing phases.", "r²SCAN can give a metal moments that are too large, or that the real one lacks, and can choose the wrong order."], "caution": "The crystal's structure or ground state is in some doubt; see the notes after the results.", "structure": {"cell": {"a": 4.924, "c": 7.02}, "sites": [["Zr", "1a", 0, 0, 0], ["Zr", "1b", 0, 0, 0.5], ["Fe", "2c", "1/3", "2/3", 0], ["Fe", "6i", 0.5, 0, 0.2843], ["B", "2d", "1/3", "2/3", 0.5]], "relaxed_in": "r²SCAN", "starting_structure": "a calculated one from the Alexandria database"}, "values": {"sites": {"Zr1": {"Vzz_1e21_V_per_m2": 7.82, "asymmetry": 0.0, "isotope": "91Zr", "quadrupole_coupling_size_MHz": 33.3, "highest_NQR_line_MHz": 9.98}, "Zr2": {"Vzz_1e21_V_per_m2": 1.47, "asymmetry": 0.0, "isotope": "91Zr", "quadrupole_coupling_size_MHz": 6.24, "highest_NQR_line_MHz": 1.87}, "Fe1": {"Vzz_1e21_V_per_m2": -6.88, "asymmetry": 0.0}, "Fe2": {"Vzz_1e21_V_per_m2": -7.44, "asymmetry": 0.27}, "B": {"Vzz_1e21_V_per_m2": -0.83, "asymmetry": 0.0, "Vzz_axis": "along c", "isotope": "11B", "quadrupole_coupling_size_MHz": 0.814, "highest_NQR_line_MHz": 0.407}}}, "ground_state": {"method": "r²SCAN", "program": "dft", "energy_above_hull_meV_per_atom": 140, "magnetic_order": "ferrimagnetic", "kind_of_order_is_decided_in_this_method": false}, "notes_on_the_results": {"notes": ["By Löwdin's projections, B's p orbital along the axis of Vzz holds 1.04 electrons, and the two across it 0.93 each on average. These counts move charge from anions to cations, so they compare only between sites with like neighbours, and to about 0.03 electron. In our tests an imbalance of under 0.2 electron followed the gradient poorly.", "At Zr1, Zr2, Fe1 and Fe2, a coarser mesh of k-points may change the gradient by up to a quarter, or by 0.04 × 10²¹ V/m² where it is small.", "The remaining notes are on the crystal's structure and ground state.", "The magnetic order is undecided, since the lowest states are too close to rank with confidence."]}, "run_times": {"this_property": ["r²SCAN single point with electric field gradients, 2 runs (12 atoms, spin-polarised): 20 s (700 k-points) and 28 s (1,521 k-points) on 16 vCPUs (AMD EPYC).", "r²SCAN single point (12 atoms, 800 k-points, spin-polarised): 26 s on 16 vCPUs (AMD EPYC).", "Together these used 20 vCPU-minutes."]}}